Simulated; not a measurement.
{"material": "amorphous GeO₂ on Si₃Ge", "family": "amorphous insulators on silicon, germanium and other cubic channels", "design": {"channel": "Si3Ge", "host": "Ge", "guest": null, "share": 0.3, "nitrogen": 0}, "what": "one periodic stack of amorphous GeO₂ and Si₃Ge(001), with two interfaces", "formula": "Ge67O102Si64", "method": "A stack is periodic, with two abrupt interfaces on Si₃Ge(001), and has no native oxide, interlayer, hydrogen or fixed charge. The insulator has just enough extra anions to take the electrons of the faces' cut bonds. The channel is an unstrained, ordered cell of eight atoms, and not a random alloy. The insulator was melted and quenched between the faces by the learned potential PET-MAD, with every mass set to 25 u, under restraints that keep the channel whole, its back bonds free of anions, the anions apart and the film unpolarised. Then r²SCAN relaxed it for up to about eight steps at one k-point, with the channel's inner planes held, and lined up the two sides by the potentials at their atoms. The insulator's edges are medians over 6 cells of the glass alone, which PET-MAD quenched and r²SCAN relaxed. They are from PBE0 with 1/ε∞ of exact exchange, in one snapshot of PET-MAD's zero-point and 300 K vibrations. The channel's edges are HSE06's at r²SCAN's lattice, with the valence edge raised as spin–orbit coupling raises r²SCAN's. The code is our DFT code, but for the channel's lattice and spin–orbit shift and the glass's ε∞, which are VASP's.", "check_against_measurements": {"summary": "This method failed its check, against internal photoemission from one group on 12 channels and photoemission from seven groups on silicon. Between channels, a change in the insulator's conduction edge over the channel's valence edge was 0.68 eV off (root mean square), where 0.5 was allowed and predicting no change gives 0.70. A change of insulator was 0.69 eV off for electrons, against 0.64, and 0.87 for holes, against 0.92. Without silica, both were about twice as far off as predicting no change. Against internal photoemission, the conduction edges of insulators other than silica lay 0.5 eV too low on silicon, on average, and 0.5 eV too high on germanium. Barriers for holes were 0.7 eV too high on average, and Al₂O₃'s and HfO₂'s on silicon 0.9 to 2.3 eV too high. Nine of the alloy channels weren't compared, SiGe among them. The channel's gap, which the barrier for electrons subtracts, is unchecked, as are the density, the permittivity and the bonds.", "properties": {}}, "caveats": ["The potential feels no long-range field, and it sets where the ions near the interface end up, and so the interface's dipole. Melting eight pairs again in r²SCAN moved their mean barriers by up to 0.7 eV, and the standard errors leave that out.", "A stack has a gap if r²SCAN gives it over 0.3 eV at its one k-point. The others are averaged in, and the mean is unsound if they are the majority.", "By our own rule, a cell is partly crystallised if its cations' strongest Bragg peak is over half a perfect crystal's. Glassy ones have 0.15 to 0.4 of it, and some lie between.", "The hybrid's gaps of these glasses can miss those of real films by about 2 eV either way. Silica's is 9.9 eV against a measured 8.9 (Afanas'ev and Stesmans, 2000)."], "this_stack": {"electron_barrier_ev": 0.81, "hole_barrier_ev": 4.92, "r2scan_gap_at_one_k_point_ev": 0.383}, "mean_of_all_stacks": {"electron_barrier_ev": 1.039, "hole_barrier_ev": 4.691, "percent_with_a_gap": 50.0}, "partly_crystallised": false, "strongest_bragg_peak_of_the_cations": 0.249, "mean_atom_of_the_channel_faces": {"bonds_to_insulator_anions": 2.062, "bonds_to_insulator_cations": 0.0, "bonds_along_the_face": 0.0, "share_with_under_four_bonds": 0.0}, "largest_force_left_ev_angstrom": 0.076, "quench_ps": 14.4, "structure_from_learned_potential": {"lattice_angstrom": [[10.99, 0.0, 0.0], [0.0, 10.99, 0.0], [0.0, 0.0, 34.513]], "sites_fractional": [["Si", 0.9731, 0.9732, 0.4015], ["Si", 0.2784, 0.2864, 0.4031], ["Si", 0.0423, 0.5187, 0.4223], ["Si", 0.2254, 0.7308, 0.4032], ["Si", 0.5248, 0.0102, 0.391], ["Si", 0.7183, 0.2193, 0.3996], ["Si", 0.4823, 0.4936, 0.3983], ["Si", 0.7708, 0.7671, 0.3973], ["Ge", 0.1142, 0.3849, 0.3654], ["Si", 0.3745, 0.1333, 0.361], ["Ge", 0.1243, 0.8756, 0.3619], ["Si", 0.3688, 0.6304, 0.3601], ["Ge", 0.6242, 0.3753, 0.3607], ["Si", 0.8758, 0.1258, 0.3618], ["Ge", 0.6338, 0.8689, 0.3538], ["Si", 0.8835, 0.6239, 0.36], ["Si", 0.9998, 0.2526, 0.3218], ["Ge", 0.2504, 0.0037, 0.3206], ["Si", 0.0011, 0.7497, 0.3195], ["Ge", 0.2459, 0.5, 0.32], ["Si", 0.4989, 0.2512, 0.319], ["Ge", 0.7577, 0.0052, 0.3172], ["Si", 0.4962, 0.7474, 0.3185], ["Ge", 0.7542, 0.5017, 0.3201], ["Si", 0.1236, 0.1264, 0.2786], ["Si", 0.3764, 0.3736, 0.2786], ["Si", 0.1236, 0.6264, 0.2786], ["Si", 0.3764, 0.8736, 0.2786], ["Si", 0.6236, 0.1264, 0.2786], ["Si", 0.8764, 0.3736, 0.2786], ["Si", 0.6236, 0.6264, 0.2786], ["Si", 0.8764, 0.8736, 0.2786], ["Si", 0.9986, 0.0014, 0.2397], ["Si", 0.2514, 0.2486, 0.2397], ["Si", 0.9986, 0.5014, 0.2397], ["Si", 0.2514, 0.7486, 0.2397], ["Si", 0.4986, 0.0014, 0.2397], ["Si", 0.7514, 0.2486, 0.2397], ["Si", 0.4986, 0.5014, 0.2397], ["Si", 0.7514, 0.7486, 0.2397], ["Ge", 0.1236, 0.3736, 0.1999], ["Si", 0.3764, 0.1264, 0.1999], ["Ge", 0.1236, 0.8736, 0.1999], ["Si", 0.3764, 0.6264, 0.1999], ["Ge", 0.6236, 0.3736, 0.1999], ["Si", 0.8764, 0.1264, 0.1999], ["Ge", 0.6236, 0.8736, 0.1999], ["Si", 0.8764, 0.6264, 0.1999], ["Si", 0.9986, 0.2486, 0.1592], ["Ge", 0.2514, 0.0014, 0.1592], ["Si", 0.9986, 0.7486, 0.1592], ["Ge", 0.2514, 0.5014, 0.1592], ["Si", 0.4986, 0.2486, 0.1592], ["Ge", 0.7514, 0.0014, 0.1592], ["Si", 0.4986, 0.7486, 0.1592], ["Ge", 0.7514, 0.5014, 0.1592], ["Si", 0.1236, 0.1264, 0.1194], ["Si", 0.3764, 0.3736, 0.1194], ["Si", 0.1236, 0.6264, 0.1194], ["Si", 0.3764, 0.8736, 0.1194], ["Si", 0.6236, 0.1264, 0.1194], ["Si", 0.8764, 0.3736, 0.1194], ["Si", 0.6236, 0.6264, 0.1194], ["Si", 0.8764, 0.8736, 0.1194], ["Si", 0.0054, 0.9935, 0.0804], ["Si", 0.2474, 0.2524, 0.0817], ["Si", 0.9928, 0.5053, 0.0822], ["Si", 0.2497, 0.7556, 0.0807], ["Si", 0.5014, 0.0023, 0.0785], ["Si", 0.751, 0.2486, 0.0791], ["Si", 0.5045, 0.4973, 0.0817], ["Si", 0.753, 0.7515, 0.0799], ["Ge", 0.1078, 0.3717, 0.0446], ["Si", 0.382, 0.1432, 0.0422], ["Ge", 0.1262, 0.8699, 0.036], ["Si", 0.3856, 0.6334, 0.0463], ["Ge", 0.6209, 0.3715, 0.038], ["Si", 0.8883, 0.1256, 0.0434], ["Ge", 0.6268, 0.8705, 0.0384], ["Si", 0.8854, 0.6339, 0.0406], ["Si", 0.0172, 0.2317, 0.0003], ["Ge", 0.2432, 0.0341, 0.0029], ["Si", 0.0323, 0.7112, 0.9944], ["Ge", 0.2416, 0.511, 0.014], ["Si", 0.4492, 0.3016, 0.9991], ["Ge", 0.7589, 0.0096, 0.0019], ["Si", 0.5248, 0.7168, 0.0013], ["Ge", 0.7482, 0.5166, 0.0016], ["O", 0.3421, 0.0657, 0.7698], ["O", 0.2635, 0.7898, 0.9129], ["O", 0.1461, 0.6723, 0.6996], ["Ge", 0.3574, 0.9118, 0.4554], ["O", 0.7399, 0.0195, 0.7016], ["Ge", 0.5894, 0.8032, 0.5405], ["O", 0.3075, 0.0554, 0.6379], ["Ge", 0.7652, 0.3601, 0.6151], ["O", 0.9972, 0.6906, 0.6336], ["O", 0.6393, 0.0886, 0.628], ["Ge", 0.1204, 0.356, 0.8765], ["O", 0.3852, 0.3874, 0.4081], ["Ge", 0.1728, 0.3701, 0.7901], ["O", 0.949, 0.584, 0.5208], ["O", 0.4207, 0.5273, 0.8379], ["O", 0.5212, 0.5501, 0.4402], ["O", 0.5162, 0.5439, 0.7618], ["Ge", 0.1314, 0.3161, 0.4787], ["O", 0.3462, 0.4042, 0.992], ["O", 0.58, 0.0777, 0.9076], ["O", 0.5265, 0.7195, 0.502], ["O", 0.4473, 0.7659, 0.9653], ["O", 0.6288, 0.6221, 0.9883], ["O", 0.9633, 0.7598, 0.9555], ["Ge", 0.0628, 0.0567, 0.863], ["Ge", 0.391, 0.1897, 0.7975], ["Ge", 0.0697, 0.2206, 0.7167], ["Ge", 0.4226, 0.4249, 0.7459], ["Ge", 0.0869, 0.5367, 0.5409], ["Ge", 0.6902, 0.3569, 0.8646], ["O", 0.9831, 0.0956, 0.7352], ["O", 0.9519, 0.865, 0.5372], ["Ge", 0.8562, 0.4988, 0.4903], ["O", 0.4813, 0.9153, 0.4244], ["O", 0.4747, 0.2929, 0.7694], ["O", 0.2922, 0.77, 0.4443], ["O", 0.702, 0.7292, 0.437], ["Ge", 0.6157, 0.6403, 0.4678], ["Ge", 0.5579, 0.5492, 0.8111], ["O", 0.0141, 0.0124, 0.4448], ["O", 0.2456, 0.254, 0.4475], ["O", 0.623, 0.6916, 0.8213], ["O", 0.7681, 0.5079, 0.5971], ["O", 0.1761, 0.9141, 0.5053], ["O", 0.1248, 0.1674, 0.5055], ["O", 0.65, 0.1187, 0.9873], ["O", 0.2771, 0.3603, 0.8903], ["O", 0.8163, 0.0522, 0.5727], ["O", 0.0903, 0.8692, 0.754], ["O", 0.1492, 0.3983, 0.5246], ["Ge", 0.0772, 0.8152, 0.707], ["Ge", 0.8808, 0.3783, 0.9271], ["O", 0.4237, 0.2885, 0.6209], ["Ge", 0.6923, 0.9677, 0.656], ["Ge", 0.5287, 0.7926, 0.7044], ["Ge", 0.4428, 0.9444, 0.7706], ["O", 0.037, 0.4189, 0.9146], ["O", 0.4082, 0.8594, 0.7297], ["O", 0.0485, 0.0327, 0.814], ["O", 0.6643, 0.4385, 0.8209], ["Ge", 0.9884, 0.9843, 0.7703], ["O", 0.4896, 0.2622, 0.9565], ["Ge", 0.5534, 0.8192, 0.8413], ["Ge", 0.1379, 0.042, 0.4753], ["O", 0.6425, 0.7182, 0.5798], ["Ge", 0.6222, 0.1853, 0.9416], ["O", 0.3245, 0.0059, 0.9587], ["O", 0.1034, 0.6532, 0.4148], ["O", 0.483, 0.8915, 0.5667], ["O", 0.6604, 0.3667, 0.6552], ["O", 0.2539, 0.0215, 0.4408], ["Ge", 0.664, 0.6121, 0.6148], ["Ge", 0.2315, 0.9159, 0.6312], ["O", 0.3431, 0.8, 0.6323], ["O", 0.7089, 0.5517, 0.497], ["O", 0.156, 0.6836, 0.5462], ["O", 0.8662, 0.8732, 0.4101], ["O", 0.8248, 0.4255, 0.8804], ["O", 0.5434, 0.3675, 0.8881], ["Ge", 0.8647, 0.2308, 0.4764], ["O", 0.6524, 0.9432, 0.8453], ["Ge", 0.3053, 0.1852, 0.6082], ["Ge", 0.8674, 0.7559, 0.6555], ["O", 0.4587, 0.6566, 0.6903], ["O", 0.7345, 0.6625, 0.6575], ["Ge", 0.4051, 0.7198, 0.9183], ["O", 0.5145, 0.7841, 0.889], ["Ge", 0.1076, 0.595, 0.6564], ["O", 0.6894, 0.2838, 0.5791], ["O", 0.8428, 0.0849, 0.4945], ["O", 0.1525, 0.9088, 0.5876], ["Ge", 0.8364, 0.9706, 0.5297], ["Ge", 0.5027, 0.3871, 0.651], ["Ge", 0.0531, 0.3656, 0.6194], ["O", 0.6203, 0.1104, 0.4084], ["O", 0.8383, 0.9312, 0.7767], ["O", 0.8264, 0.97, 0.9565], ["O", 0.0623, 0.494, 0.5899], ["O", 0.7101, 0.8801, 0.519], ["O", 0.9082, 0.2963, 0.6228], ["O", 0.5081, 0.5479, 0.6261], ["O", 0.5913, 0.0068, 0.7683], ["Ge", 0.3809, 0.6545, 0.6464], ["Ge", 0.4421, 0.028, 0.5427], ["O", 0.1331, 0.4648, 0.4546], ["Ge", 0.7165, 0.9378, 0.745], ["O", 0.8552, 0.3506, 0.5103], ["O", 0.4259, 0.9706, 0.4966], ["O", 0.142, 0.6143, 0.9867], ["O", 0.9966, 0.2696, 0.4516], ["Ge", 0.9543, 0.9088, 0.9347], ["O", 0.0492, 0.2095, 0.8757], ["O", 0.9047, 0.5237, 0.442], ["O", 0.7123, 0.2048, 0.8482], ["O", 0.7513, 0.2672, 0.4428], ["O", 0.9349, 0.2709, 0.9649], ["O", 0.8132, 0.8886, 0.6336], ["O", 0.4288, 0.4014, 0.695], ["O", 0.5778, 0.1096, 0.5421], ["O", 0.3316, 0.1256, 0.5617], ["O", 0.9175, 0.7933, 0.7022], ["O", 0.211, 0.015, 0.8783], ["Ge", 0.1073, 0.837, 0.5442], ["O", 0.1089, 0.4357, 0.8319], ["O", 0.1342, 0.9141, 0.6714], ["O", 0.2718, 0.4544, 0.7596], ["O", 0.6587, 0.7902, 0.7337], ["O", 0.4264, 0.8585, 0.8131], ["O", 0.396, 0.5626, 0.9189], ["O", 0.0562, 0.4467, 0.6641], ["Ge", 0.6791, 0.1271, 0.5801], ["Ge", 0.2331, 0.9432, 0.9223], ["O", 0.1391, 0.1553, 0.9915], ["O", 0.5655, 0.8724, 0.662], ["O", 0.7365, 0.2793, 0.9249], ["O", 0.2584, 0.2566, 0.8141], ["O", 0.4651, 0.1321, 0.8378], ["O", 0.833, 0.4956, 0.9595], ["O", 0.1632, 0.2545, 0.6129], ["Ge", 0.6062, 0.0912, 0.8574], ["O", 0.0978, 0.9565, 0.9502], ["Ge", 0.4069, 0.449, 0.8824], ["O", 0.2569, 0.5621, 0.6377], ["O", 0.0607, 0.3088, 0.7611], ["O", 0.955, 0.9556, 0.8862]]}, "structure_after_r2scan": {"lattice_angstrom": [[10.99, 0.0, 0.0], [0.0, 10.99, 0.0], [0.0, 0.0, 34.513]], "sites_fractional": [["Si", 0.972, 0.97, 0.4005], ["Si", 0.2802, 0.2776, 0.4014], ["Si", 0.0527, 0.5024, 0.4212], ["Si", 0.2288, 0.7211, 0.4013], ["Si", 0.5246, 0.0082, 0.3907], ["Si", 0.7218, 0.2137, 0.3987], ["Si", 0.4811, 0.4872, 0.3963], ["Si", 0.7675, 0.7659, 0.3964], ["Ge", 0.115, 0.3778, 0.3641], ["Si", 0.3747, 0.1281, 0.3595], ["Ge", 0.126, 0.8723, 0.3629], ["Si", 0.3711, 0.6261, 0.3591], ["Ge", 0.6261, 0.3708, 0.3612], ["Si", 0.8775, 0.1225, 0.3617], ["Ge", 0.6311, 0.8665, 0.3526], ["Si", 0.8722, 0.6296, 0.3559], ["Si", 0.9979, 0.2495, 0.321], ["Ge", 0.249, 0.0005, 0.32], ["Si", 0.0031, 0.7508, 0.3192], ["Ge", 0.2456, 0.498, 0.3196], ["Si", 0.4991, 0.25, 0.3188], ["Ge", 0.7576, 0.0041, 0.317], ["Si", 0.4946, 0.7447, 0.3177], ["Ge", 0.7504, 0.4971, 0.3191], ["Si", 0.1236, 0.1264, 0.2786], ["Si", 0.3764, 0.3736, 0.2786], ["Si", 0.1236, 0.6264, 0.2786], ["Si", 0.3764, 0.8736, 0.2786], ["Si", 0.6236, 0.1264, 0.2786], ["Si", 0.8764, 0.3736, 0.2786], ["Si", 0.6236, 0.6264, 0.2786], ["Si", 0.8764, 0.8736, 0.2786], ["Si", 0.9986, 0.0014, 0.2397], ["Si", 0.2514, 0.2486, 0.2397], ["Si", 0.9986, 0.5014, 0.2397], ["Si", 0.2514, 0.7486, 0.2397], ["Si", 0.4986, 0.0014, 0.2397], ["Si", 0.7514, 0.2486, 0.2397], ["Si", 0.4986, 0.5014, 0.2397], ["Si", 0.7514, 0.7486, 0.2397], ["Ge", 0.1236, 0.3736, 0.1999], ["Si", 0.3764, 0.1264, 0.1999], ["Ge", 0.1236, 0.8736, 0.1999], ["Si", 0.3764, 0.6264, 0.1999], ["Ge", 0.6236, 0.3736, 0.1999], ["Si", 0.8764, 0.1264, 0.1999], ["Ge", 0.6236, 0.8736, 0.1999], ["Si", 0.8764, 0.6264, 0.1999], ["Si", 0.9986, 0.2486, 0.1592], ["Ge", 0.2514, 0.0014, 0.1592], ["Si", 0.9986, 0.7486, 0.1592], ["Ge", 0.2514, 0.5014, 0.1592], ["Si", 0.4986, 0.2486, 0.1592], ["Ge", 0.7514, 0.0014, 0.1592], ["Si", 0.4986, 0.7486, 0.1592], ["Ge", 0.7514, 0.5014, 0.1592], ["Si", 0.1236, 0.1264, 0.1194], ["Si", 0.3764, 0.3736, 0.1194], ["Si", 0.1236, 0.6264, 0.1194], ["Si", 0.3764, 0.8736, 0.1194], ["Si", 0.6236, 0.1264, 0.1194], ["Si", 0.8764, 0.3736, 0.1194], ["Si", 0.6236, 0.6264, 0.1194], ["Si", 0.8764, 0.8736, 0.1194], ["Si", 0.005, 0.9935, 0.0801], ["Si", 0.2458, 0.2525, 0.0813], ["Si", 0.994, 0.5029, 0.0817], ["Si", 0.2498, 0.7553, 0.0804], ["Si", 0.5002, 0.0034, 0.0781], ["Si", 0.7491, 0.2494, 0.0788], ["Si", 0.5045, 0.497, 0.0813], ["Si", 0.7529, 0.7512, 0.0795], ["Ge", 0.1078, 0.3708, 0.0422], ["Si", 0.3774, 0.1427, 0.0409], ["Ge", 0.1257, 0.87, 0.0349], ["Si", 0.3841, 0.6317, 0.0458], ["Ge", 0.6193, 0.3714, 0.0363], ["Si", 0.8865, 0.1255, 0.0432], ["Ge", 0.625, 0.8705, 0.0374], ["Si", 0.8845, 0.6307, 0.04], ["Si", 0.0123, 0.2287, 0.9991], ["Ge", 0.2385, 0.0358, 0.0011], ["Si", 0.0314, 0.709, 0.9948], ["Ge", 0.2427, 0.5106, 0.0124], ["Si", 0.4463, 0.2994, 0.9986], ["Ge", 0.7612, 0.0073, 0.0018], ["Si", 0.523, 0.7157, 0.0014], ["Ge", 0.7448, 0.5187, 0.0008], ["O", 0.3366, 0.0513, 0.7698], ["O", 0.2785, 0.7914, 0.9063], ["O", 0.1367, 0.6497, 0.7026], ["Ge", 0.3553, 0.9024, 0.4535], ["O", 0.7358, 0.9998, 0.7009], ["Ge", 0.5852, 0.7864, 0.5402], ["O", 0.2951, 0.0364, 0.6387], ["Ge", 0.7547, 0.3442, 0.6139], ["O", 0.989, 0.6626, 0.635], ["O", 0.6305, 0.0608, 0.6274], ["Ge", 0.1161, 0.3509, 0.8776], ["O", 0.3815, 0.3834, 0.4061], ["Ge", 0.1714, 0.3563, 0.7919], ["O", 0.9557, 0.5689, 0.5169], ["O", 0.4184, 0.5191, 0.8374], ["O", 0.5222, 0.5415, 0.4382], ["O", 0.5159, 0.5258, 0.7623], ["Ge", 0.1384, 0.3009, 0.4783], ["O", 0.3455, 0.4034, 0.9893], ["O", 0.5758, 0.0651, 0.9074], ["O", 0.5278, 0.7045, 0.5007], ["O", 0.4449, 0.7651, 0.9649], ["O", 0.6258, 0.6227, 0.986], ["O", 0.9571, 0.7523, 0.9556], ["Ge", 0.0598, 0.051, 0.8638], ["Ge", 0.3889, 0.1737, 0.7983], ["Ge", 0.0837, 0.2006, 0.7192], ["Ge", 0.4192, 0.4095, 0.7477], ["Ge", 0.0871, 0.5186, 0.5402], ["Ge", 0.6889, 0.3398, 0.8673], ["O", 0.993, 0.0721, 0.7325], ["O", 0.9485, 0.8466, 0.5364], ["Ge", 0.861, 0.4841, 0.4869], ["O", 0.4827, 0.9132, 0.4243], ["O", 0.4703, 0.2725, 0.7678], ["O", 0.2978, 0.7571, 0.4425], ["O", 0.7023, 0.7239, 0.4362], ["Ge", 0.618, 0.6293, 0.4659], ["Ge", 0.5589, 0.5347, 0.8123], ["O", 0.0064, 0.0062, 0.445], ["O", 0.2498, 0.24, 0.4456], ["O", 0.6235, 0.6803, 0.8174], ["O", 0.7487, 0.4896, 0.5938], ["O", 0.1692, 0.8951, 0.5039], ["O", 0.1331, 0.1513, 0.5045], ["O", 0.6518, 0.1153, 0.9862], ["O", 0.2726, 0.3544, 0.8895], ["O", 0.8141, 0.0321, 0.5737], ["O", 0.0848, 0.8513, 0.7556], ["O", 0.1561, 0.3835, 0.5241], ["Ge", 0.0699, 0.7946, 0.7092], ["Ge", 0.8785, 0.377, 0.9272], ["O", 0.4101, 0.2739, 0.6224], ["Ge", 0.6862, 0.9431, 0.6564], ["Ge", 0.5221, 0.7751, 0.7066], ["Ge", 0.4372, 0.9297, 0.7725], ["O", 0.0353, 0.4174, 0.9151], ["O", 0.4025, 0.8454, 0.7307], ["O", 0.0448, 0.0272, 0.814], ["O", 0.664, 0.4244, 0.8227], ["Ge", 0.9872, 0.972, 0.7713], ["O", 0.483, 0.2543, 0.9557], ["Ge", 0.5572, 0.8033, 0.8415], ["Ge", 0.1353, 0.0256, 0.4743], ["O", 0.6313, 0.7074, 0.5816], ["Ge", 0.6143, 0.1768, 0.9413], ["O", 0.3244, 0.0074, 0.957], ["O", 0.1089, 0.6377, 0.4118], ["O", 0.4669, 0.8695, 0.5622], ["O", 0.6503, 0.3486, 0.6538], ["O", 0.2429, 0.0012, 0.4373], ["Ge", 0.6534, 0.5957, 0.615], ["Ge", 0.224, 0.8945, 0.6313], ["O", 0.339, 0.7822, 0.6309], ["O", 0.7147, 0.5397, 0.4933], ["O", 0.1549, 0.666, 0.5463], ["O", 0.8644, 0.87, 0.4082], ["O", 0.8279, 0.4108, 0.879], ["O", 0.5332, 0.35, 0.8852], ["Ge", 0.8677, 0.2164, 0.4765], ["O", 0.6535, 0.9299, 0.8435], ["Ge", 0.2959, 0.1665, 0.6095], ["Ge", 0.8612, 0.7323, 0.6569], ["O", 0.4497, 0.6405, 0.6918], ["O", 0.7301, 0.6366, 0.6575], ["Ge", 0.4111, 0.7129, 0.9183], ["O", 0.5303, 0.7592, 0.8888], ["Ge", 0.1015, 0.5735, 0.6593], ["O", 0.6839, 0.2607, 0.5785], ["O", 0.8387, 0.0729, 0.4961], ["O", 0.15, 0.8924, 0.5866], ["Ge", 0.8343, 0.9543, 0.53], ["Ge", 0.493, 0.3704, 0.6523], ["Ge", 0.0456, 0.3471, 0.6188], ["O", 0.6209, 0.1075, 0.4073], ["O", 0.8361, 0.9207, 0.7757], ["O", 0.8321, 0.9727, 0.9563], ["O", 0.0528, 0.4724, 0.5881], ["O", 0.7075, 0.8633, 0.5195], ["O", 0.8983, 0.2839, 0.6225], ["O", 0.4979, 0.5322, 0.6268], ["O", 0.5848, 0.9925, 0.7663], ["Ge", 0.3735, 0.6387, 0.6479], ["Ge", 0.4348, 0.0129, 0.5419], ["O", 0.1398, 0.451, 0.4547], ["Ge", 0.7117, 0.9222, 0.7453], ["O", 0.8569, 0.3392, 0.5093], ["O", 0.4083, 0.9795, 0.4942], ["O", 0.1418, 0.6141, 0.9847], ["O", 0.0011, 0.2568, 0.4525], ["Ge", 0.9549, 0.9011, 0.935], ["O", 0.0438, 0.2056, 0.8738], ["O", 0.9117, 0.5074, 0.4385], ["O", 0.7067, 0.1916, 0.8459], ["O", 0.7576, 0.2579, 0.4422], ["O", 0.9245, 0.2682, 0.9642], ["O", 0.8064, 0.8629, 0.6337], ["O", 0.4217, 0.3884, 0.696], ["O", 0.5758, 0.0848, 0.5423], ["O", 0.3297, 0.1111, 0.5631], ["O", 0.9109, 0.7721, 0.7031], ["O", 0.2095, 0.013, 0.8769], ["Ge", 0.1042, 0.8187, 0.5434], ["O", 0.1055, 0.427, 0.8318], ["O", 0.1243, 0.8838, 0.6704], ["O", 0.2664, 0.4376, 0.7591], ["O", 0.6572, 0.7733, 0.7334], ["O", 0.4263, 0.8404, 0.814], ["O", 0.3947, 0.556, 0.9184], ["O", 0.0556, 0.4224, 0.6642], ["Ge", 0.6751, 0.1042, 0.5807], ["Ge", 0.2384, 0.9387, 0.9207], ["O", 0.1294, 0.1498, 0.986], ["O", 0.5601, 0.8468, 0.6625], ["O", 0.7242, 0.2725, 0.9211], ["O", 0.26, 0.2453, 0.8154], ["O", 0.4647, 0.1042, 0.8358], ["O", 0.8184, 0.4943, 0.9562], ["O", 0.151, 0.232, 0.6108], ["Ge", 0.6064, 0.0763, 0.8578], ["O", 0.1031, 0.939, 0.9481], ["Ge", 0.4038, 0.4415, 0.8826], ["O", 0.2483, 0.5486, 0.6385], ["O", 0.0632, 0.2855, 0.763], ["O", 0.9532, 0.9501, 0.886]]}, "definitions": "The barrier for holes is the channel's valence edge less the insulator's, and that for electrons is the insulator's conduction edge less the channel's. By our own rule, the glass's valence edge passes over one filled level for every 20 anions, which in oxides usually puts it 0.2 to 0.7 eV under the highest, and with nitrogen can put it further. Its conduction edge passes over up to as many empty levels that are spread over fewer than ten atoms.", "run_times": ["r²SCAN and HSE06 on the channel's crystal in our DFT code (8 atoms): 120 s on 16 vCPUs (Intel Xeon).", "melt, quench and vibrations of the glass with PET-MAD, 6 runs (114 atoms): 2,234 to 2,953 s each on 4 vCPUs (AMD EPYC).", "r²SCAN relaxation of the glass in our DFT code, 6 runs (114 atoms): 148 to 634 s each on 16 vCPUs (AMD EPYC, Intel Xeon).", "levels of the glass in our DFT code, once with HSE06 and twice with dielectric-dependent PBE0, 6 runs (114 atoms): 408 to 4,064 s each on 16 vCPUs (AMD EPYC, Intel Xeon).", "melt and quench of the insulator on the channel with PET-MAD, 10 runs (233 atoms): 774 to 1,993 s each on 16 vCPUs (AMD EPYC, Intel Xeon).", "r²SCAN relaxation of the stack in our DFT code, 10 runs (233 atoms): 230 to 455 s each on 16 vCPUs (AMD EPYC, Intel Xeon)."]}